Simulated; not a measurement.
{"formula": "YFeRhGe2", "space_group": "I-4m2", "property": "band gap", "method": {"name": "HSE06, without phonons or spin–orbit coupling", "program": "dft", "known_error": "In our tests HSE06 closed several narrow gaps, of up to 0.3 eV, and an optical one of 0.75 eV. A zero can also be false where the real crystal has a lower symmetry."}, "notes": ["The remaining notes are on the crystal's structure and ground state.", "r²SCAN puts the magnetic metals Cr, Fe and Co too low in energy beside many of their compounds, so one that has been made can seem unstable, most of all where that element is among its competing phases.", "r²SCAN can give a metal moments that are too large, or that the real one lacks, and can choose the wrong order."], "caution": "The crystal's structure or ground state is in some doubt; see the notes after the results.", "structure": {"cell": {"a": 4.051, "c": 10.496}, "sites": [["Y", "2a", 0, 0, 0], ["Fe", "2c", 0, 0.5, 0.25], ["Rh", "2d", 0, 0.5, 0.75], ["Ge", "4e", 0, 0, 0.3807]], "relaxed_in": "r²SCAN", "starting_structure": "a calculated one from the Open Quantum Materials Database"}, "values": {"band_gap_eV": 0.0}, "ground_state": {"method": "r²SCAN", "program": "dft", "energy_above_hull_meV_per_atom": 48, "band_gap_eV": 0.0, "magnetic_order": "antiferromagnetic"}, "notes_on_the_results": {"notes": ["The remaining notes are on the crystal's structure and ground state.", "In its magnetic order, a distortion strains the crystal by up to 1.0%, which is averaged out in the structure that is given."]}, "run_times": {"this_property": ["HSE06 single point with band energies (10 atoms, 90 k-points, bands at 10 k-points, spin-polarised): 81 s on 16 vCPUs (AMD EPYC).", "HSE06 single point (10 atoms, 90 k-points, spin-polarised): 63 s on 16 vCPUs (AMD EPYC).", "Together these used 38 vCPU-minutes."]}}